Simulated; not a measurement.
{"step": "Al(CH3CH(CH2)CH3)2* → Al(CH3CH(CH2)CH3)* + CH3CH(CH2)CH3*", "abbreviations": {"CH3CH(CH2)CH3": "isobutyl, C4H9"}, "face": "γ-TiAl(110)", "about": "Part of a network of reactions for the thermal atomic layer deposition of TiAl on itself. The slab was cut from the crystal at rev-vdW-DF2's lattice (a = 2.808, c = 4.064 Å), and is 8.4 Å thick, with its lowest 57% of atoms held and Al outermost. Its indices are those of the usual four-atom cell, whose a is √2 times that one. In rev-vdW-DF2 it had the lowest surface energy, by only 1 to 3%, of 8 endings of 5 low-index faces that aren't polar, each in its smallest cell, at chemical potentials midway between those of the film's equilibria with its two neighbouring solids. In rev-vdW-DF2's tests of this slab with Cl, CO and an adatom, a finer k-mesh than the energies' moved an energy of adsorption by up to 0.02 eV (1.3%), a wider cell (where the site was the same) by 0.02 eV (1.4%), and more held layers by 0.09 eV (6.0%), where the percentages are of those energies' mean size. The film is taken to be this form of the crystal, though it may grow in another, or be amorphous. The clean slab has no moment in rev-vdW-DF2, but r²SCAN+rVV10 has a magnetic state that is 5 meV an atom lower, which isn't used.", "method": "Plane-wave PAW DFT in our DFT code. rev-vdW-DF2 made the structures and vibrations, from starts that learned potentials proposed, and r²SCAN+rVV10, optB88-vdW and RPBE are single points on those structures. optB88-vdW is close kin to rev-vdW-DF2, so their agreement shows little, and RPBE has no dispersion, so it binds large fragments too weakly. A star marks what is adsorbed. Each fragment is alone in its cell on a clean face, where a film that grows is crowded and rough. Energies are electronic, with no zero-point energy unless they say so. The slab is Al48Ti36, with its lowest 48 atoms held, in a cell of 1.37 nm² by 27.5 Å, with a dipole correction. Its k-mesh is 2×2 shifted for structures and 3×3 for energies, which are extrapolated from a Gaussian smearing of 0.2 eV. Each energy had a search for lower electronic states. rev-vdW-DF2's also tested for a magnet, and the other methods have spin only where it found one. Wavenumbers are with the slab held still, so by the reduced mass the stretch of a bond to one of its atoms is too low, by up to about half where that atom is much the lighter. Reactants and products are each at their lowest found, and apart, from runs that aren't among those timed here. Atoms count as bonded within 1.22 times the sum of their covalent radii plus 0.1 Å, and hollows of different stacking aren't told apart.", "search": "The learned potential PET-MAD began 18 scans and 40 guesses with the bonds half made, and refined the lowest, which it also tried at 24 other places. Another learned potential climbed from 32 copies of the lowest tops. DFT tried 4 of the lowest paths, and a lower one may exist. Moves between sites and conformers are taken to be faster than the step. One calculator jumped between all these structures, which is the likely cause of any warning on its trajectory's energy.", "known_errors": ["Against 15 barriers of small molecules on Ru, Rh, Ir and NiAl, derived from measurements (three are those of functionals that match molecular beams, one of them RPBE), the mean absolute error was 0.41 eV (46% of the mean size) in rev-vdW-DF2, 0.50 (55%) in r²SCAN+rVV10, 0.35 (39%) in optB88-vdW and 0.16 (18%) in RPBE. On average rev-vdW-DF2 put the 7 from the gas 0.56 eV (77%) too low, the 5 splittings on the surface 0.29 eV (31%) too low and the 3 recombinations 0.28 eV (22%) too high. In rev-vdW-DF2, 29 differences between them of over 0.2 eV (0.87 on average) were 58% off, and 86% had the right sign. So rev-vdW-DF2 missed our pass mark (0.2 eV and 25%, with differences under 50% off and 85% right in sign). RPBE met it. Trends between faces are barely tested. No measured case had a halogen, a precursor or a large ligand, or was on Mo or a silicide.", "In all 26 whole reactions that were checked against tabulated enthalpies (of metal halides, carbonyls and RuO₄), all four methods put the way from the gaseous precursor to the film too far uphill, by a mean 1.6 to 1.9 eV a molecule (47% to 57% of the mean size). Their spread doesn't show this error, and how it's shared among the steps is unknown.", "A random 162 steps were searched again on PET-MAD alone, about three times as hard and from another seed. In rev-vdW-DF2 its top was over 0.1 eV lower (about 14% of a typical barrier) in 24, and that much higher in 11. Only 10 of the lower ones were converged saddles that lead to the products, and those were at most 0.5 eV lower.", "As a test of the program alone, VASP made r²SCAN+rVV10 single points on the same structures for 1099 steps of smaller fragments without spin. Its barriers differed from our DFT code's by a mean 0.004 eV (0.6% of their mean size), and by at most 0.03."], "outcome": "On the lowest proposed path DFT found no saddle, and its start relaxed straight to the products. The top is no stationary point: DFT relaxed it with its reacting coordinates held where PET-MAD's path was highest, and with springs on any other bond within the adsorbate that was about to part.", "top_above_the_reactants_eV": {"rev-vdW-DF2": -0.01, "r²SCAN+rVV10": 0.02, "optB88-vdW": -0.02, "RPBE": -0.06, "range": "0.08 eV, of values near zero (0.04 eV without RPBE)"}, "reaction_energy_eV": {"rev-vdW-DF2": -0.1, "r²SCAN+rVV10": -0.05, "optB88-vdW": -0.12, "RPBE": -0.38, "range": "0.33 eV, 203% of their mean size (0.07 eV without RPBE)", "signs": "agree"}, "rates": {"about": "By transition-state theory, at kT/h over the highest in free energy of the top and the two sides, with no tunnelling, diffusion or count of equivalent paths. Where two fragments meet, a constant is per site, and is to be multiplied by both coverages. The adsorbate's atoms vibrate harmonically on a rigid slab, with imaginary modes and those under 50 cm⁻¹ raised to that, which understates the entropy of what is loosely bound.", "°C": [200, 300, 400], "forward": {"rev-vdW-DF2_zero_point_change_to_the_top_eV": -0.01, "rev-vdW-DF2_prefactor_over_the_top_at_300_°C_per_s": "2.3e+12", "log10_rate_constant_per_s": {"rev-vdW-DF2": [12.6, 12.5, 12.5], "r²SCAN+rVV10": [12.2, 12.3, 12.3], "optB88-vdW": [12.6, 12.6, 12.6], "RPBE": [13.0, 13.0, 12.9], "range": [0.8, 0.7, 0.6], "range_without_RPBE": [0.4, 0.3, 0.3]}}, "backward": {"rev-vdW-DF2_zero_point_change_to_the_top_eV": -0.01, "rev-vdW-DF2_prefactor_over_the_top_at_300_°C_per_s": "5.9e+11", "log10_rate_constant_per_s": {"rev-vdW-DF2": [10.9, 11.1, 11.2], "r²SCAN+rVV10": [11.1, 11.2, 11.3], "optB88-vdW": [10.8, 11.0, 11.1], "RPBE": [8.4, 9.0, 9.4], "range": [2.7, 2.2, 1.9], "range_without_RPBE": [0.3, 0.2, 0.2]}}}, "in_rev-vdW-DF2": {"apart": {"Al(CH3CH(CH2)CH3)2*": "Al to 3 Al and 1 Ti; C to 1 Al", "Al(CH3CH(CH2)CH3)*": "Al to 4 Al and 1 Ti", "CH3CH(CH2)CH3*": "C to 1 Al"}, "along_the_path": {"top": {"eV_against_the_top_on_the_structures_mesh": 0.0, "parting_Al1–C15_Å": 2.67, "bonded": "Al to 4 Al and 1 Ti; C to 1 Al"}, "after": {"eV_against_the_top_on_the_structures_mesh": -0.1, "parting_Al1–C15_Å": 3.41, "bonded": "Al to 4 Al and 1 Ti; C to 1 Al"}}, "at_the_top": {"bonds_to_the_slab_Å": {"Al1–Ti(s)": [2.62], "Al1–Al(s)": [2.63, 2.88, 2.91, 3.1], "C15–Al(s)": [2.09]}, "own_bonds_Å": {"Al1–C2": 2.0, "C2–C5": 1.54, "C5–C7": 1.53, "C5–C11": 1.53, "C15–C18": 1.54, "C18–C20": 1.53, "C18–C24": 1.53}, "bader_charge_e": -0.82, "bader_charges_e": {"Al1": 0.71, "C2": -0.66, "C5": 0.08, "C7": 0.03, "C11": 0.01, "C15": -0.72, "C18": 0.07, "C20": 0.02, "C24": 0.02}, "work_function_eV": {"clean": 4.29, "with_it": 4.04}, "d_band_centre_of_the_bonded_atoms_when_clean_eV": 1.13, "largest_move_of_a_slab_atom_Å": 0.35, "wavenumbers_cm-1": "21 42 53 59 66 70 83 99 119 140 161 187 209 239 243 246 271 303 347 365 378 391 426 507 556 609 642 795 806 886 892 917 935 937 940 983 991 1037 1043 1137 1141 1144 1159 1174 1178 1279 1282 1296 1308 1342 1345 1360 1363 1375 1386 1414 1426 1432 1436 1444 1445 1447 1449 2705 2841 2868 2885 2888 2915 2919 2929 2935 2952 2960 2975 2980 2986 2990 2991 2994 2999", "structure_Å": "Al1 0.00 0.00 1.32; C2 0.84 -0.26 3.12; H3 1.45 0.65 3.28; H4 0.08 -0.24 3.92; C5 1.71 -1.51 3.28; H6 2.33 -1.64 2.36; C7 2.70 -1.38 4.44; H8 3.33 -2.28 4.52; H9 2.16 -1.25 5.39; H10 3.36 -0.51 4.30; C11 0.85 -2.77 3.42; H12 0.24 -2.71 4.34; H13 1.47 -3.67 3.49; H14 0.17 -2.89 2.56; C15 -2.14 1.22 2.34; H16 -2.43 2.29 2.34; H17 -1.26 1.22 3.01; C18 -3.28 0.40 2.98; H19 -4.06 0.24 2.21; C20 -2.82 -0.98 3.45; H21 -2.10 -0.89 4.28; H22 -3.67 -1.58 3.80; H23 -2.33 -1.55 2.64; C24 -3.94 1.17 4.13; H25 -4.33 2.14 3.79; H26 -3.21 1.37 4.94; H27 -4.77 0.60 4.57; Ti(s) 0.12 -0.27 -1.28; Al(s) 2.25 -1.65 -0.03; Al(s) -1.94 -1.69 -0.03; Al(s) 2.28 1.13 -0.02; Al(s) -2.12 1.14 0.25"}}, "notes": ["In RPBE the top lies below the reactants or the products, so the barrier is only the rise to the higher of those."], "run_times": ["a search for a fragment's poses with the learned potential PET-MAD (111 atoms): 1,105 s on 16 vCPUs (AMD EPYC).", "a search for a step's saddles with the learned potential PET-MAD (111 atoms): 1,220 s on 16 vCPUs (AMD EPYC).", "rev-vdW-DF2 search for a saddle and its ends in our DFT code, with the learned potential PET-MAD choosing the steps, 2 runs (111 atoms): 429 to 745 s each on 16 vCPUs (AMD EPYC, Intel Xeon).", "rev-vdW-DF2 relaxation of a slab in our DFT code (84 atoms): 24 s on 16 vCPUs (AMD EPYC).", "rev-vdW-DF2 single point on a slab in our DFT code, with a search for lower electronic states, 3 runs (84 to 111 atoms): 22 to 1,049 s each on 16 vCPUs (AMD EPYC, Intel Xeon).", "r²SCAN+rVV10 single point on a slab in our DFT code, with a search for lower electronic states, 2 runs (84 to 111 atoms): 122 to 374 s each on 16 vCPUs (AMD EPYC, Intel Xeon).", "optB88-vdW single point on a slab in our DFT code, with a search for lower electronic states, 2 runs (84 to 111 atoms): 37 to 291 s each on 16 vCPUs (AMD EPYC, Intel Xeon).", "RPBE single point on a slab in our DFT code, with a search for lower electronic states, 2 runs (84 to 111 atoms): 27 to 71 s each on 16 vCPUs (AMD EPYC).", "searches for saddles and their ends with a learned potential, and not DFT (111 atoms): 12 s on one shared H100.", "rev-vdW-DF2 force constants of an adsorbate by finite differences in our DFT code, 5 runs (111 atoms): 500 to 820 s each on 16 vCPUs (AMD EPYC)."]}